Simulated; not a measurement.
{"formula": "TlSrScBr6", "space_group": "P-31c", "property": "band gap", "method": {"name": "HSE06, without phonons or spin–orbit coupling, but for the values that name the coupling", "program": "dft", "known_error": "In our tests on 150 semiconductors to which it gave 1 to 4 eV, HSE06 missed the measured gap by 0.3 eV on average, and was up to about 1 eV too narrow in ionic ones."}, "notes": ["The change that spin–orbit coupling makes to the gap is from HSE06 made self-consistent with it.", "In our tests on five halides of Tl or Pb, HSE06's gap with the coupling was 0.4 to 1.0 eV narrower than the measured one."], "structure": {"cell": {"a": 7.471, "c": 13.187}, "sites": [["Tl", "2b", 0, 0, 0], ["Sr", "2c", "1/3", "2/3", 0.25], ["Sc", "2d", "2/3", "1/3", 0.25], ["Br", "12i", 0.0378, 0.3873, 0.6314]], "relaxed_in": "r²SCAN+rVV10", "starting_structure": "a calculated one from the Alexandria database"}, "values": {"band_gap_eV": 3.75, "gap_type": "indirect", "valence_top_at": "Γ", "conduction_bottom_at": "M", "least_direct_gap_eV": 3.9, "least_direct_gap_at": "Γ", "band_gap_with_spin_orbit_eV": 3.68, "least_direct_gap_with_spin_orbit_eV": 3.77}, "ground_state": {"method": "r²SCAN+rVV10", "program": "dft", "energy_above_hull_meV_per_atom": 50, "band_gap_eV": 2.93, "band_gap_with_spin_orbit_eV": 2.88, "magnetic_order": "none"}, "run_times": {"this_property": ["HSE06 single point with band energies (18 atoms, 18 k-points, bands at 2 k-points): 26 s on 16 vCPUs (AMD EPYC).", "HSE06 single point (18 atoms, 12 k-points): 12 s on 16 vCPUs (AMD EPYC).", "HSE06+SOC single point (18 atoms, 12 k-points): 70 s on 16 vCPUs (AMD EPYC).", "Together these used 29 vCPU-minutes."]}}